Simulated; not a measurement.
{"formula": "Ca3Rh2In3", "space_group": "P-62m", "property": "optical response and colour of a metal", "method": {"name": "r²SCAN", "program": "dft", "known_error": "In our tests on 21 metals, its reflectance near 633 nm missed the measured one by 4 percentage points in the median, but by 19 to 28 in copper, TiN and AuAl₂, and in an earlier test by 38 in VN."}, "notes": ["The spectrum is that of independent particles, without local fields or spin–orbit coupling. The free electrons' damping isn't calculated, but taken as 0.1 eV. The transitions between bands are smeared by 0.1 eV, and their lifetimes, which would smooth peaks and dips, are left out.", "A reflectance is a flat surface's at normal incidence, and the colour is that of its mirror reflection in daylight. They and ε are means over polarisations. The film is free-standing and has that mean ε, and the sunlight is AM1.5G. The sphere is far smaller than the wavelength, and a value for a range is a mean over photon energy. The dip is the lowest clear local minimum from 390 to 750 nm, and its place is only rough.", "The lowest plasmon is taken as the first energy at which ε₁ rises through zero with an ε₂ under 2, or under 5 if that zero is sharp. The strongest peak of energy loss can lie far higher. Over 8 eV ε₁ often grazes zero, so the plasmon can be many eV wide, and another zero could have counted. Its energy hasn't been tested against measurement."], "structure": {"cell": {"a": 7.18, "c": 4.362}, "sites": [["Ca", "3f", 0.4048, 0, 0], ["Rh", "2d", "1/3", "2/3", 0.5], ["In", "3g", 0.7451, 0, 0.5]], "relaxed_in": "r²SCAN", "starting_structure": "a calculated one from the Alexandria database"}, "values": {"unscreened_plasma_energy_of_free_electrons_eV": 5.27, "least_unscreened_plasma_energy_over_polarisations_eV": 4.74, "polarisation_of_plasmon_and_onset": "across c", "lowest_plasmon_eV": 9.45, "interband_onset_eV": null, "reflectance_percent": {"450 nm": 59, "550 nm": 54, "633 nm": 56, "650 nm": 58}, "permittivity_at_633_nm": {"ε1": -4.2, "ε2": 11}, "dip_in_reflectance": {"wavelength_nm": 570, "reflectance_percent": 52}, "interband_ε2": {"0.5 eV": 61, "0.75 eV": 34, "1 eV": 24, "1.25 eV": 11, "1.5 eV": 9.9, "2 eV": 11, "3 eV": 8.1, "5 eV": 3.6}, "plasmonic_quality_−ε1/ε2_at_633_nm": 0.37, "colour_CIELAB": {"L*": 80, "a*": -2, "b*": -4, "C*": 4}, "sunlight_absorbed_by_an_opaque_piece_percent": 33, "daylight_through_a_10_nm_film_percent": 31, "width_of_hyperbolic_range_eV": 0.0, "absorption_of_a_small_sphere_in_water_um2_per_um3": {"400 to 700 nm": 23, "700 to 1350 nm": 6.6}, "mean_interband_ε2_from_800_to_2500_nm": 24}, "ground_state": {"method": "r²SCAN", "program": "dft", "energy_above_hull_meV_per_atom": 108, "magnetic_order": "none"}, "notes_on_the_results": {"notes": ["The free electrons' plasma energy is 5.27 eV (5.5 across c and 4.7 along c). The plasmon is given for light polarised across c, where the crystal conducts best. With the transitions between bands, the lowest plasmon lies at 9.45 eV, where that polarisation's ε₁ rises through zero and ε₂, with the free electrons' part, is 0.93.", "Up to 8 eV, the mean ε₂ of the transitions between bands has local peaks of 15 at 2.3 eV and 3.4 at 7.2 eV. For light polarised across c, the ε₂ of the transitions between bands is already over 1 at 0.3 eV, the lowest energy that is looked at, so no onset is given. A clear window, in which it stays under 1 just above the plasmon, is looked for only where the plasmon lies under 5 eV.", "At 633 nm, by axis, ε is −7.8 + 10i across c and 3.1 + 14i along c. Depending on the polarisation, it reflects 63% across c and 44% along c, a contrast of 19 points.", "The absorption of a small sphere of it in water has no strong, clear peak between 0.5 and 5 eV, but rises to 103 μm² per μm³ by 5 eV. The sphere's plasmon needs ε₁ near −3.5 and a small ε₂.", "From 4.30 eV to 7.10 eV, ε₁ is negative for one polarisation and positive for another, and that is the widest of several such stretches. But to count as hyperbolic it has to be larger in size than ε₂ in both, and no such range is 0.05 eV wide. Within that stretch it comes nearest at 4.92 eV, where ε is −1.9 + 3.4i across c and 1.3 + 3.8i along c."]}, "run_times": {"this_property": ["r²SCAN single point with independent-particle optics (8 atoms, 360 k-points, 134 bands, k·p interpolation between the k-points): 2.1 min on 4 vCPUs (Intel Xeon)."]}}